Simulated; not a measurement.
{"series": "the step X• + H₂ → X–H + H (X is the site's own atom), at the dangling bonds in a stack of Si₃N₄ on GaN(1-100)", "what_changes": "the site", "about": "These values are gathered from the members' own records, and the series may have further members that aren't given here. A pair of members is compared in the methods that have both. The methods disagree on it if two put it in opposite orders, each by more than any stated margin, and it's otherwise too close to tell if one is within that margin. Signs are counted likewise. A percentage is null where the mean size is within the margin. Agreement between methods doesn't show that they're right.", "quantities": [{"quantity": "the barrier from the start, in eV", "methods_and_checks": ["Plane-wave PAW DFT, with waves that fade out about a cutoff of 510 eV and end at 561, the one k-point (¼, ¼, ¼) and 0.01 eV of Gaussian smearing. A learned potential proposed each route, and r²SCAN and HSE06 each relaxed its ends and its elastic band, unless a member's note says otherwise. The other hybrids are single points on HSE06's path, and the other functionals on r²SCAN's. Each member has its own lowest route, so the partner atoms can differ, as well as what the series changes. A route has a start and an end. Each is this route's own local minimum, with the reactants or the products side by side, and their lowest form can lie well under it. A site alone was relaxed once from the clean stack's structure, with no search for lower forms. Against 10 measured activation energies of H₂'s reaction with dangling bonds and of the H's loss, with zero-point terms, HSE06 was 0.35 eV off on average (16% of their size). That missed our marks, but beat predicting no change between like cases. The others' mean misses were: HISS 0.36 eV (17%), r²SCAN 0.39 eV (18%). At the Si and Ge of a channel, its barriers counted from H₂ in the gas were on average 0.33 eV too low (21%), and its energies to free an H atom 0.48 eV too high (18%). Some of the measured barriers count from H₂ dissolved in the oxide, which could move that first error by 0.1 eV (6%) either way. Those are all in Si, SiGe, SiC or SiO₂, and no other material's, passivant's or step's energy was checked."], "members": [{"member": "a dangling bond on Ga, backed by three N, at H161, 0.7 Å into the GaN from interface 1, GaN(1-100) under Si₃N₄", "note": "In HSE06 and r²SCAN the end reacted as it relaxed, so it was relaxed again with H299–H300 held apart, at about a learned potential's distance. It is no minimum, and energies that count from it depend on that distance. In HSE06 and r²SCAN the program warned that the band's barrier is doubtful. In HSE06 and r²SCAN no point of the path is higher than its end, which stands for the top.", "HSE06": 1.14, "HISS": 1.07, "LC-ωPBE": 0.98, "r²SCAN": 1.09, "r²SCAN+rVV10": 1.08, "RPBE": 1.28}, {"member": "a dangling bond on N, backed by three Ga, at H162, 0.8 Å into the GaN from interface 1, GaN(1-100) under Si₃N₄", "note": "In HSE06 the start lies under 0.03 eV below the top, and so is hardly a minimum. In r²SCAN the program warned that the band's barrier is doubtful. In r²SCAN the program warned that an end may lie above its minimum, which would make the barrier from it too low. In r²SCAN no point of the path is higher than its start, which stands for the top.", "HSE06": 0.02, "HISS": 0.09, "LC-ωPBE": 0.1, "r²SCAN": 0.0, "r²SCAN+rVV10": 0.0, "RPBE": 0.0}, {"member": "a dangling bond on N, backed by three Ga, at H164, 1.0 Å into the GaN from interface 2, GaN(1-100) under Si₃N₄", "note": "In HSE06 and r²SCAN the start reacted as it relaxed, so it was relaxed again with N12–H299 held apart, at about a learned potential's distance. It is no minimum, and energies that count from it depend on that distance. In HSE06 and r²SCAN the program warned that the band's barrier is doubtful. In HSE06 and r²SCAN no point of the path is higher than its start, which stands for the top. In HSE06 and r²SCAN the path passes a well of at least 0.30 eV, which may come from a detour of the band, and only one of its tops was climbed.", "HSE06": 0.0, "HISS": 0.0, "LC-ωPBE": 0.0, "r²SCAN": 0.0, "r²SCAN+rVV10": 0.0, "RPBE": 0.0}, {"member": "a dangling bond on N, backed by two Si, at H176, 3.1 Å into the amorphous Si₃N₄ from interface 1, GaN(1-100) under Si₃N₄", "HSE06": 0.29, "HISS": 0.28, "LC-ωPBE": 0.28, "r²SCAN": 0.29, "r²SCAN+rVV10": 0.29, "RPBE": 0.28}, {"member": "a dangling bond on N, backed by two Si, at H190, 3.4 Å into the amorphous Si₃N₄ from interface 2, GaN(1-100) under Si₃N₄", "note": "In HSE06 and r²SCAN the H that is given off ends bonded to N255, and not as a free atom. In HSE06 the path passes a well of at least 0.21 eV, so it is more than one step, and only one of its tops was climbed. In r²SCAN the path passes a well of at least 0.26 eV, so it is more than one step, and only one of its tops was climbed.", "HSE06": 0.13, "HISS": 0.21, "LC-ωPBE": 0.23, "r²SCAN": 0.1, "r²SCAN+rVV10": 0.1, "RPBE": 0.11}, {"member": "a dangling bond on Si, backed by three N, at H166, 4.5 Å into the amorphous Si₃N₄ from interface 1, GaN(1-100) under Si₃N₄", "note": "In HSE06 and r²SCAN the H that is given off ends bonded to H161, and not as a free atom.", "HSE06": 0.49, "HISS": 0.54, "LC-ωPBE": 0.53, "r²SCAN": 0.45, "r²SCAN+rVV10": 0.44, "RPBE": 0.5}, {"member": "a dangling bond on Si, backed by three N, at H168, 5.0 Å into the amorphous Si₃N₄ from interface 2, GaN(1-100) under Si₃N₄", "note": "In HSE06 the step between the relaxed ends differs from its name, as H163–Si200 also breaks and H163–N244 also forms. In HSE06 and r²SCAN the H that is given off ends bonded to Si239, and not as a free atom. In HSE06 and r²SCAN the program warned that an end may lie above its minimum, which would make the barrier from it too low. In r²SCAN the step between the relaxed ends differs from its name, as H163–Si200 also breaks. In r²SCAN the path from the start has to climb at least 0.90 eV out of a well past the top, which is more than its barrier. So no rate is given that way. In r²SCAN the path passes a well of at least 0.90 eV, so it is more than one step, and only one of its tops was climbed. In r²SCAN the path dips at least 0.90 eV under its end on that side of the top, so the barrier from that dip is higher. The two paths differ in whether H163–N244 changes, so some of the functionals' spread may come from that.", "HSE06": 0.43, "HISS": 0.42, "LC-ωPBE": 0.44, "r²SCAN": 0.41, "r²SCAN+rVV10": 0.41, "RPBE": 0.51}], "agreement": {"margin": 0.05, "all methods": {"on_each_member's_sign": {"agree": 5, "disagree": 0, "too_close_to_tell": 2}, "on_each_pair's_order": {"agree": 18, "disagree": 0, "too_close_to_tell": 3}}, "HISS against HSE06": {"on_each_member's_sign": {"agree": 5, "disagree": 0, "too_close_to_tell": 2}, "on_each_pair's_order": {"agree": 20, "disagree": 0, "too_close_to_tell": 1}, "mean_difference": 0.0157, "mean_absolute_difference_as_percent_of_the_mean_size": 11.6, "mean_absolute_difference_in_changes_between_members_as_percent_of_their_mean_size": 14.4}, "LC-ωPBE against HSE06": {"on_each_member's_sign": {"agree": 5, "disagree": 0, "too_close_to_tell": 2}, "on_each_pair's_order": {"agree": 19, "disagree": 0, "too_close_to_tell": 2}, "mean_difference": 0.00857, "mean_absolute_difference_as_percent_of_the_mean_size": 16.0, "mean_absolute_difference_in_changes_between_members_as_percent_of_their_mean_size": 21.5}, "r²SCAN against HSE06": {"on_each_member's_sign": {"agree": 5, "disagree": 0, "too_close_to_tell": 2}, "on_each_pair's_order": {"agree": 19, "disagree": 0, "too_close_to_tell": 2}, "mean_difference": -0.0229, "mean_absolute_difference_as_percent_of_the_mean_size": 6.4, "mean_absolute_difference_in_changes_between_members_as_percent_of_their_mean_size": 5.2}, "r²SCAN+rVV10 against HSE06": {"on_each_member's_sign": {"agree": 5, "disagree": 0, "too_close_to_tell": 2}, "on_each_pair's_order": {"agree": 19, "disagree": 0, "too_close_to_tell": 2}, "mean_difference": -0.0257, "mean_absolute_difference_as_percent_of_the_mean_size": 7.2, "mean_absolute_difference_in_changes_between_members_as_percent_of_their_mean_size": 6.2}, "RPBE against HSE06": {"on_each_member's_sign": {"agree": 5, "disagree": 0, "too_close_to_tell": 2}, "on_each_pair's_order": {"agree": 19, "disagree": 0, "too_close_to_tell": 2}, "mean_difference": 0.0257, "mean_absolute_difference_as_percent_of_the_mean_size": 11.2, "mean_absolute_difference_in_changes_between_members_as_percent_of_their_mean_size": 15.0}}}, {"quantity": "the reverse barrier, in eV", "methods_and_checks": ["Plane-wave PAW DFT, with waves that fade out about a cutoff of 510 eV and end at 561, the one k-point (¼, ¼, ¼) and 0.01 eV of Gaussian smearing. A learned potential proposed each route, and r²SCAN and HSE06 each relaxed its ends and its elastic band, unless a member's note says otherwise. The other hybrids are single points on HSE06's path, and the other functionals on r²SCAN's. Each member has its own lowest route, so the partner atoms can differ, as well as what the series changes. A route has a start and an end. Each is this route's own local minimum, with the reactants or the products side by side, and their lowest form can lie well under it. A site alone was relaxed once from the clean stack's structure, with no search for lower forms. Against 10 measured activation energies of H₂'s reaction with dangling bonds and of the H's loss, with zero-point terms, HSE06 was 0.35 eV off on average (16% of their size). That missed our marks, but beat predicting no change between like cases. The others' mean misses were: HISS 0.36 eV (17%), r²SCAN 0.39 eV (18%). At the Si and Ge of a channel, its barriers counted from H₂ in the gas were on average 0.33 eV too low (21%), and its energies to free an H atom 0.48 eV too high (18%). Some of the measured barriers count from H₂ dissolved in the oxide, which could move that first error by 0.1 eV (6%) either way. Those are all in Si, SiGe, SiC or SiO₂, and no other material's, passivant's or step's energy was checked."], "members": [{"member": "a dangling bond on Ga, backed by three N, at H161, 0.7 Å into the GaN from interface 1, GaN(1-100) under Si₃N₄", "note": "In HSE06 and r²SCAN the end reacted as it relaxed, so it was relaxed again with H299–H300 held apart, at about a learned potential's distance. It is no minimum, and energies that count from it depend on that distance. In HSE06 and r²SCAN the program warned that the band's barrier is doubtful. In HSE06 and r²SCAN no point of the path is higher than its end, which stands for the top.", "HSE06": 0.0, "HISS": 0.0, "LC-ωPBE": 0.0, "r²SCAN": 0.0, "r²SCAN+rVV10": 0.0, "RPBE": 0.0}, {"member": "a dangling bond on N, backed by three Ga, at H162, 0.8 Å into the GaN from interface 1, GaN(1-100) under Si₃N₄", "note": "In HSE06 the start lies under 0.03 eV below the top, and so is hardly a minimum. In r²SCAN the program warned that the band's barrier is doubtful. In r²SCAN the program warned that an end may lie above its minimum, which would make the barrier from it too low. In r²SCAN no point of the path is higher than its start, which stands for the top.", "HSE06": 0.61, "HISS": 0.63, "LC-ωPBE": 0.72, "r²SCAN": 0.46, "r²SCAN+rVV10": 0.47, "RPBE": 0.4}, {"member": "a dangling bond on N, backed by three Ga, at H164, 1.0 Å into the GaN from interface 2, GaN(1-100) under Si₃N₄", "note": "In HSE06 and r²SCAN the start reacted as it relaxed, so it was relaxed again with N12–H299 held apart, at about a learned potential's distance. It is no minimum, and energies that count from it depend on that distance. In HSE06 and r²SCAN the program warned that the band's barrier is doubtful. In HSE06 and r²SCAN no point of the path is higher than its start, which stands for the top. In HSE06 and r²SCAN the path passes a well of at least 0.30 eV, which may come from a detour of the band, and only one of its tops was climbed.", "HSE06": 1.09, "HISS": 1.14, "LC-ωPBE": 1.24, "r²SCAN": 1.0, "r²SCAN+rVV10": 1.02, "RPBE": 0.86}, {"member": "a dangling bond on N, backed by two Si, at H176, 3.1 Å into the amorphous Si₃N₄ from interface 1, GaN(1-100) under Si₃N₄", "HSE06": 0.93, "HISS": 0.89, "LC-ωPBE": 0.95, "r²SCAN": 0.85, "r²SCAN+rVV10": 0.85, "RPBE": 0.83}], "agreement": {"margin": 0.05, "all methods": {"on_each_member's_sign": {"agree": 3, "disagree": 0, "too_close_to_tell": 1}, "on_each_pair's_order": {"agree": 5, "disagree": 0, "too_close_to_tell": 1}}, "HISS against HSE06": {"on_each_member's_sign": {"agree": 3, "disagree": 0, "too_close_to_tell": 1}, "on_each_pair's_order": {"agree": 6, "disagree": 0}, "mean_difference": 0.0075, "mean_absolute_difference_as_percent_of_the_mean_size": 4.2, "mean_absolute_difference_in_changes_between_members_as_percent_of_their_mean_size": 8.1}, "LC-ωPBE against HSE06": {"on_each_member's_sign": {"agree": 3, "disagree": 0, "too_close_to_tell": 1}, "on_each_pair's_order": {"agree": 6, "disagree": 0}, "mean_difference": 0.07, "mean_absolute_difference_as_percent_of_the_mean_size": 10.6, "mean_absolute_difference_in_changes_between_members_as_percent_of_their_mean_size": 15.0}, "r²SCAN against HSE06": {"on_each_member's_sign": {"agree": 3, "disagree": 0, "too_close_to_tell": 1}, "on_each_pair's_order": {"agree": 6, "disagree": 0}, "mean_difference": -0.08, "mean_absolute_difference_as_percent_of_the_mean_size": 12.2, "mean_absolute_difference_in_changes_between_members_as_percent_of_their_mean_size": 12.8}, "r²SCAN+rVV10 against HSE06": {"on_each_member's_sign": {"agree": 3, "disagree": 0, "too_close_to_tell": 1}, "on_each_pair's_order": {"agree": 6, "disagree": 0}, "mean_difference": -0.0725, "mean_absolute_difference_as_percent_of_the_mean_size": 11.0, "mean_absolute_difference_in_changes_between_members_as_percent_of_their_mean_size": 12.0}, "RPBE against HSE06": {"on_each_member's_sign": {"agree": 3, "disagree": 0, "too_close_to_tell": 1}, "on_each_pair's_order": {"agree": 5, "disagree": 0, "too_close_to_tell": 1}, "mean_difference": -0.135, "mean_absolute_difference_as_percent_of_the_mean_size": 20.5, "mean_absolute_difference_in_changes_between_members_as_percent_of_their_mean_size": 22.3}}}, {"quantity": "the reaction energy, in eV", "methods_and_checks": ["Plane-wave PAW DFT, with waves that fade out about a cutoff of 510 eV and end at 561, the one k-point (¼, ¼, ¼) and 0.01 eV of Gaussian smearing. A learned potential proposed each route, and r²SCAN and HSE06 each relaxed its ends and its elastic band, unless a member's note says otherwise. The other hybrids are single points on HSE06's path, and the other functionals on r²SCAN's. Each member has its own lowest route, so the partner atoms can differ, as well as what the series changes. A route has a start and an end. Each is this route's own local minimum, with the reactants or the products side by side, and their lowest form can lie well under it. A site alone was relaxed once from the clean stack's structure, with no search for lower forms. Against 10 measured activation energies of H₂'s reaction with dangling bonds and of the H's loss, with zero-point terms, HSE06 was 0.35 eV off on average (16% of their size). That missed our marks, but beat predicting no change between like cases. The others' mean misses were: HISS 0.36 eV (17%), r²SCAN 0.39 eV (18%). At the Si and Ge of a channel, its barriers counted from H₂ in the gas were on average 0.33 eV too low (21%), and its energies to free an H atom 0.48 eV too high (18%). Some of the measured barriers count from H₂ dissolved in the oxide, which could move that first error by 0.1 eV (6%) either way. Those are all in Si, SiGe, SiC or SiO₂, and no other material's, passivant's or step's energy was checked."], "members": [{"member": "a dangling bond on Ga, backed by three N, at H161, 0.7 Å into the GaN from interface 1, GaN(1-100) under Si₃N₄", "note": "In HSE06 and r²SCAN the end reacted as it relaxed, so it was relaxed again with H299–H300 held apart, at about a learned potential's distance. It is no minimum, and energies that count from it depend on that distance. In HSE06 and r²SCAN the program warned that the band's barrier is doubtful. In HSE06 and r²SCAN no point of the path is higher than its end, which stands for the top.", "HSE06": 1.14, "HISS": 1.07, "LC-ωPBE": 0.98, "r²SCAN": 1.09, "r²SCAN+rVV10": 1.08, "RPBE": 1.28}, {"member": "a dangling bond on N, backed by three Ga, at H162, 0.8 Å into the GaN from interface 1, GaN(1-100) under Si₃N₄", "note": "In HSE06 the start lies under 0.03 eV below the top, and so is hardly a minimum. In r²SCAN the program warned that the band's barrier is doubtful. In r²SCAN the program warned that an end may lie above its minimum, which would make the barrier from it too low. In r²SCAN no point of the path is higher than its start, which stands for the top.", "HSE06": -0.59, "HISS": -0.54, "LC-ωPBE": -0.62, "r²SCAN": -0.46, "r²SCAN+rVV10": -0.47, "RPBE": -0.4}, {"member": "a dangling bond on N, backed by three Ga, at H164, 1.0 Å into the GaN from interface 2, GaN(1-100) under Si₃N₄", "note": "In HSE06 and r²SCAN the start reacted as it relaxed, so it was relaxed again with N12–H299 held apart, at about a learned potential's distance. It is no minimum, and energies that count from it depend on that distance. In HSE06 and r²SCAN the program warned that the band's barrier is doubtful. In HSE06 and r²SCAN no point of the path is higher than its start, which stands for the top. In HSE06 and r²SCAN the path passes a well of at least 0.30 eV, which may come from a detour of the band, and only one of its tops was climbed.", "HSE06": -1.09, "HISS": -1.14, "LC-ωPBE": -1.24, "r²SCAN": -1.0, "r²SCAN+rVV10": -1.02, "RPBE": -0.86}, {"member": "a dangling bond on N, backed by two Si, at H176, 3.1 Å into the amorphous Si₃N₄ from interface 1, GaN(1-100) under Si₃N₄", "HSE06": -0.63, "HISS": -0.6, "LC-ωPBE": -0.68, "r²SCAN": -0.55, "r²SCAN+rVV10": -0.56, "RPBE": -0.55}], "agreement": {"margin": 0.05, "all methods": {"on_each_member's_sign": {"agree": 4, "disagree": 0}, "on_each_pair's_order": {"agree": 5, "disagree": 0, "too_close_to_tell": 1}}, "HISS against HSE06": {"on_each_member's_sign": {"agree": 4, "disagree": 0}, "on_each_pair's_order": {"agree": 5, "disagree": 0, "too_close_to_tell": 1}, "mean_difference": -0.01, "mean_absolute_difference_as_percent_of_the_mean_size": 5.8, "mean_absolute_difference_in_changes_between_members_as_percent_of_their_mean_size": 6.5}, "LC-ωPBE against HSE06": {"on_each_member's_sign": {"agree": 4, "disagree": 0}, "on_each_pair's_order": {"agree": 5, "disagree": 0, "too_close_to_tell": 1}, "mean_difference": -0.0975, "mean_absolute_difference_as_percent_of_the_mean_size": 11.3, "mean_absolute_difference_in_changes_between_members_as_percent_of_their_mean_size": 7.3}, "r²SCAN against HSE06": {"on_each_member's_sign": {"agree": 4, "disagree": 0}, "on_each_pair's_order": {"agree": 5, "disagree": 0, "too_close_to_tell": 1}, "mean_difference": 0.0625, "mean_absolute_difference_as_percent_of_the_mean_size": 10.1, "mean_absolute_difference_in_changes_between_members_as_percent_of_their_mean_size": 8.2}, "r²SCAN+rVV10 against HSE06": {"on_each_member's_sign": {"agree": 4, "disagree": 0}, "on_each_pair's_order": {"agree": 5, "disagree": 0, "too_close_to_tell": 1}, "mean_difference": 0.05, "mean_absolute_difference_as_percent_of_the_mean_size": 9.3, "mean_absolute_difference_in_changes_between_members_as_percent_of_their_mean_size": 8.0}, "RPBE against HSE06": {"on_each_member's_sign": {"agree": 4, "disagree": 0}, "on_each_pair's_order": {"agree": 5, "disagree": 0, "too_close_to_tell": 1}, "mean_difference": 0.16, "mean_absolute_difference_as_percent_of_the_mean_size": 18.6, "mean_absolute_difference_in_changes_between_members_as_percent_of_their_mean_size": 7.4}}}, {"quantity": "the top's height over the separated reactants, with the site neutral, any molecule in the gas and any carrier at the band edge of GaN, in eV", "methods_and_checks": ["Plane-wave PAW DFT, with waves that fade out about a cutoff of 510 eV and end at 561, the one k-point (¼, ¼, ¼) and 0.01 eV of Gaussian smearing. A learned potential proposed each route, and r²SCAN and HSE06 each relaxed its ends and its elastic band, unless a member's note says otherwise. The other hybrids are single points on HSE06's path, and the other functionals on r²SCAN's. Each member has its own lowest route, so the partner atoms can differ, as well as what the series changes. A route has a start and an end. Each is this route's own local minimum, with the reactants or the products side by side, and their lowest form can lie well under it. A site alone was relaxed once from the clean stack's structure, with no search for lower forms. Against 10 measured activation energies of H₂'s reaction with dangling bonds and of the H's loss, with zero-point terms, HSE06 was 0.35 eV off on average (16% of their size). That missed our marks, but beat predicting no change between like cases. The others' mean misses were: HISS 0.36 eV (17%), r²SCAN 0.39 eV (18%). At the Si and Ge of a channel, its barriers counted from H₂ in the gas were on average 0.33 eV too low (21%), and its energies to free an H atom 0.48 eV too high (18%). Some of the measured barriers count from H₂ dissolved in the oxide, which could move that first error by 0.1 eV (6%) either way. Those are all in Si, SiGe, SiC or SiO₂, and no other material's, passivant's or step's energy was checked."], "members": [{"member": "a dangling bond on Ga, backed by three N, at H161, 0.7 Å into the GaN from interface 1, GaN(1-100) under Si₃N₄", "note": "In HSE06 and r²SCAN the end reacted as it relaxed, so it was relaxed again with H299–H300 held apart, at about a learned potential's distance. It is no minimum, and energies that count from it depend on that distance. In HSE06 and r²SCAN the program warned that the band's barrier is doubtful. In HSE06 and r²SCAN no point of the path is higher than its end, which stands for the top.", "HSE06": 1.74, "HISS": 1.58, "LC-ωPBE": 1.54, "r²SCAN": 1.65, "r²SCAN+rVV10": 1.52, "RPBE": 2.27}, {"member": "a dangling bond on N, backed by three Ga, at H164, 1.0 Å into the GaN from interface 2, GaN(1-100) under Si₃N₄", "note": "In HSE06 and r²SCAN the start reacted as it relaxed, so it was relaxed again with N12–H299 held apart, at about a learned potential's distance. It is no minimum, and energies that count from it depend on that distance. In HSE06 and r²SCAN the program warned that the band's barrier is doubtful. In HSE06 and r²SCAN no point of the path is higher than its start, which stands for the top. In HSE06 and r²SCAN the path passes a well of at least 0.30 eV, which may come from a detour of the band, and only one of its tops was climbed.", "HSE06": 1.06, "HISS": 1.06, "LC-ωPBE": 1.09, "r²SCAN": 1.02, "r²SCAN+rVV10": 0.9, "RPBE": 1.4}, {"member": "a dangling bond on N, backed by two Si, at H176, 3.1 Å into the amorphous Si₃N₄ from interface 1, GaN(1-100) under Si₃N₄", "HSE06": 1.15, "HISS": 1.06, "LC-ωPBE": 1.06, "r²SCAN": 1.13, "r²SCAN+rVV10": 1.02, "RPBE": 1.56}, {"member": "a dangling bond on N, backed by two Si, at H190, 3.4 Å into the amorphous Si₃N₄ from interface 2, GaN(1-100) under Si₃N₄", "note": "In HSE06 and r²SCAN the H that is given off ends bonded to N255, and not as a free atom. In HSE06 the path passes a well of at least 0.21 eV, so it is more than one step, and only one of its tops was climbed. In r²SCAN the path passes a well of at least 0.26 eV, so it is more than one step, and only one of its tops was climbed.", "HSE06": 0.66, "HISS": 0.66, "LC-ωPBE": 0.7, "r²SCAN": 0.55, "r²SCAN+rVV10": 0.43, "RPBE": 0.99}, {"member": "a dangling bond on Si, backed by three N, at H166, 4.5 Å into the amorphous Si₃N₄ from interface 1, GaN(1-100) under Si₃N₄", "note": "In HSE06 and r²SCAN the H that is given off ends bonded to H161, and not as a free atom.", "HSE06": 1.07, "HISS": 1.02, "LC-ωPBE": 1.06, "r²SCAN": 0.98, "r²SCAN+rVV10": 0.86, "RPBE": 1.46}, {"member": "a dangling bond on Si, backed by three N, at H168, 5.0 Å into the amorphous Si₃N₄ from interface 2, GaN(1-100) under Si₃N₄", "note": "In HSE06 the step between the relaxed ends differs from its name, as H163–Si200 also breaks and H163–N244 also forms. In HSE06 and r²SCAN the H that is given off ends bonded to Si239, and not as a free atom. In HSE06 and r²SCAN the program warned that an end may lie above its minimum, which would make the barrier from it too low. In r²SCAN the step between the relaxed ends differs from its name, as H163–Si200 also breaks. In r²SCAN the path from the start has to climb at least 0.90 eV out of a well past the top, which is more than its barrier. So no rate is given that way. In r²SCAN the path passes a well of at least 0.90 eV, so it is more than one step, and only one of its tops was climbed. In r²SCAN the path dips at least 0.90 eV under its end on that side of the top, so the barrier from that dip is higher. The two paths differ in whether H163–N244 changes, so some of the functionals' spread may come from that.", "HSE06": 1.12, "HISS": 1.04, "LC-ωPBE": 1.08, "r²SCAN": 1.05, "r²SCAN+rVV10": 0.92, "RPBE": 1.53}], "agreement": {"margin": 0.05, "all methods": {"on_each_member's_sign": {"agree": 6, "disagree": 0}, "on_each_pair's_order": {"agree": 9, "disagree": 0, "too_close_to_tell": 6}}, "HISS against HSE06": {"on_each_member's_sign": {"agree": 6, "disagree": 0}, "on_each_pair's_order": {"agree": 9, "disagree": 0, "too_close_to_tell": 6}, "mean_difference": -0.0633, "mean_absolute_difference_as_percent_of_the_mean_size": 5.6, "mean_absolute_difference_in_changes_between_members_as_percent_of_their_mean_size": 19.2}, "LC-ωPBE against HSE06": {"on_each_member's_sign": {"agree": 6, "disagree": 0}, "on_each_pair's_order": {"agree": 9, "disagree": 0, "too_close_to_tell": 6}, "mean_difference": -0.045, "mean_absolute_difference_as_percent_of_the_mean_size": 6.0, "mean_absolute_difference_in_changes_between_members_as_percent_of_their_mean_size": 27.8}, "r²SCAN against HSE06": {"on_each_member's_sign": {"agree": 6, "disagree": 0}, "on_each_pair's_order": {"agree": 11, "disagree": 0, "too_close_to_tell": 4}, "mean_difference": -0.07, "mean_absolute_difference_as_percent_of_the_mean_size": 6.2, "mean_absolute_difference_in_changes_between_members_as_percent_of_their_mean_size": 10.8}, "r²SCAN+rVV10 against HSE06": {"on_each_member's_sign": {"agree": 6, "disagree": 0}, "on_each_pair's_order": {"agree": 11, "disagree": 0, "too_close_to_tell": 4}, "mean_difference": -0.192, "mean_absolute_difference_as_percent_of_the_mean_size": 16.9, "mean_absolute_difference_in_changes_between_members_as_percent_of_their_mean_size": 12.1}, "RPBE against HSE06": {"on_each_member's_sign": {"agree": 6, "disagree": 0}, "on_each_pair's_order": {"agree": 12, "disagree": 0, "too_close_to_tell": 3}, "mean_difference": 0.402, "mean_absolute_difference_as_percent_of_the_mean_size": 35.4, "mean_absolute_difference_in_changes_between_members_as_percent_of_their_mean_size": 21.5}}}, {"quantity": "the reaction energy between the separated reactants and products, in eV", "methods_and_checks": ["Plane-wave PAW DFT, with waves that fade out about a cutoff of 510 eV and end at 561, the one k-point (¼, ¼, ¼) and 0.01 eV of Gaussian smearing. A learned potential proposed each route, and r²SCAN and HSE06 each relaxed its ends and its elastic band, unless a member's note says otherwise. The other hybrids are single points on HSE06's path, and the other functionals on r²SCAN's. Each member has its own lowest route, so the partner atoms can differ, as well as what the series changes. A route has a start and an end. Each is this route's own local minimum, with the reactants or the products side by side, and their lowest form can lie well under it. A site alone was relaxed once from the clean stack's structure, with no search for lower forms. Against 10 measured activation energies of H₂'s reaction with dangling bonds and of the H's loss, with zero-point terms, HSE06 was 0.35 eV off on average (16% of their size). That missed our marks, but beat predicting no change between like cases. The others' mean misses were: HISS 0.36 eV (17%), r²SCAN 0.39 eV (18%). At the Si and Ge of a channel, its barriers counted from H₂ in the gas were on average 0.33 eV too low (21%), and its energies to free an H atom 0.48 eV too high (18%). Some of the measured barriers count from H₂ dissolved in the oxide, which could move that first error by 0.1 eV (6%) either way. Those are all in Si, SiGe, SiC or SiO₂, and no other material's, passivant's or step's energy was checked."], "members": [{"member": "a dangling bond on Ga, backed by three N, at H161, 0.7 Å into the GaN from interface 1, GaN(1-100) under Si₃N₄", "note": "In HSE06 and r²SCAN the end reacted as it relaxed, so it was relaxed again with H299–H300 held apart, at about a learned potential's distance. It is no minimum, and energies that count from it depend on that distance. In HSE06 and r²SCAN the program warned that the band's barrier is doubtful. In HSE06 and r²SCAN no point of the path is higher than its end, which stands for the top.", "HSE06": 1.53, "HISS": 1.37, "LC-ωPBE": 1.31, "r²SCAN": 1.63, "r²SCAN+rVV10": 1.59, "RPBE": 1.9}, {"member": "a dangling bond on N, backed by three Ga, at H164, 1.0 Å into the GaN from interface 2, GaN(1-100) under Si₃N₄", "note": "In HSE06 and r²SCAN the start reacted as it relaxed, so it was relaxed again with N12–H299 held apart, at about a learned potential's distance. It is no minimum, and energies that count from it depend on that distance. In HSE06 and r²SCAN the program warned that the band's barrier is doubtful. In HSE06 and r²SCAN no point of the path is higher than its start, which stands for the top. In HSE06 and r²SCAN the path passes a well of at least 0.30 eV, which may come from a detour of the band, and only one of its tops was climbed.", "HSE06": -0.17, "HISS": -0.22, "LC-ωPBE": -0.29, "r²SCAN": 0.07, "r²SCAN+rVV10": 0.03, "RPBE": 0.26}, {"member": "a dangling bond on N, backed by two Si, at H176, 3.1 Å into the amorphous Si₃N₄ from interface 1, GaN(1-100) under Si₃N₄", "HSE06": 0.09, "HISS": -0.04, "LC-ωPBE": -0.13, "r²SCAN": 0.35, "r²SCAN+rVV10": 0.31, "RPBE": 0.56}, {"member": "a dangling bond on N, backed by two Si, at H190, 3.4 Å into the amorphous Si₃N₄ from interface 2, GaN(1-100) under Si₃N₄", "note": "In HSE06 and r²SCAN the H that is given off ends bonded to N255, and not as a free atom. In HSE06 the path passes a well of at least 0.21 eV, so it is more than one step, and only one of its tops was climbed. In r²SCAN the path passes a well of at least 0.26 eV, so it is more than one step, and only one of its tops was climbed.", "HSE06": -0.33, "HISS": -0.42, "LC-ωPBE": -0.45, "r²SCAN": -0.11, "r²SCAN+rVV10": -0.14, "RPBE": 0.12}, {"member": "a dangling bond on Si, backed by three N, at H166, 4.5 Å into the amorphous Si₃N₄ from interface 1, GaN(1-100) under Si₃N₄", "note": "In HSE06 and r²SCAN the H that is given off ends bonded to H161, and not as a free atom.", "HSE06": 0.7, "HISS": 0.59, "LC-ωPBE": 0.6, "r²SCAN": 0.82, "r²SCAN+rVV10": 0.79, "RPBE": 1.02}, {"member": "a dangling bond on Si, backed by three N, at H168, 5.0 Å into the amorphous Si₃N₄ from interface 2, GaN(1-100) under Si₃N₄", "note": "In HSE06 the step between the relaxed ends differs from its name, as H163–Si200 also breaks and H163–N244 also forms. In HSE06 and r²SCAN the H that is given off ends bonded to Si239, and not as a free atom. In HSE06 and r²SCAN the program warned that an end may lie above its minimum, which would make the barrier from it too low. In r²SCAN the step between the relaxed ends differs from its name, as H163–Si200 also breaks. In r²SCAN the path from the start has to climb at least 0.90 eV out of a well past the top, which is more than its barrier. So no rate is given that way. In r²SCAN the path passes a well of at least 0.90 eV, so it is more than one step, and only one of its tops was climbed. In r²SCAN the path dips at least 0.90 eV under its end on that side of the top, so the barrier from that dip is higher. The two paths differ in whether H163–N244 changes, so some of the functionals' spread may come from that.", "HSE06": 0.78, "HISS": 0.65, "LC-ωPBE": 0.65, "r²SCAN": 0.9, "r²SCAN+rVV10": 0.87, "RPBE": 1.1}], "agreement": {"margin": 0.05, "all methods": {"on_each_member's_sign": {"agree": 3, "disagree": 3}, "on_each_pair's_order": {"agree": 14, "disagree": 0, "too_close_to_tell": 1}}, "HISS against HSE06": {"on_each_member's_sign": {"agree": 5, "disagree": 0, "too_close_to_tell": 1}, "on_each_pair's_order": {"agree": 15, "disagree": 0}, "mean_difference": -0.112, "mean_absolute_difference_as_percent_of_the_mean_size": 18.6, "mean_absolute_difference_in_changes_between_members_as_percent_of_their_mean_size": 5.4}, "LC-ωPBE against HSE06": {"on_each_member's_sign": {"agree": 5, "disagree": 1}, "on_each_pair's_order": {"agree": 14, "disagree": 0, "too_close_to_tell": 1}, "mean_difference": -0.152, "mean_absolute_difference_as_percent_of_the_mean_size": 25.3, "mean_absolute_difference_in_changes_between_members_as_percent_of_their_mean_size": 7.1}, "r²SCAN against HSE06": {"on_each_member's_sign": {"agree": 5, "disagree": 1}, "on_each_pair's_order": {"agree": 15, "disagree": 0}, "mean_difference": 0.177, "mean_absolute_difference_as_percent_of_the_mean_size": 29.4, "mean_absolute_difference_in_changes_between_members_as_percent_of_their_mean_size": 9.9}, "r²SCAN+rVV10 against HSE06": {"on_each_member's_sign": {"agree": 5, "disagree": 0, "too_close_to_tell": 1}, "on_each_pair's_order": {"agree": 15, "disagree": 0}, "mean_difference": 0.142, "mean_absolute_difference_as_percent_of_the_mean_size": 23.6, "mean_absolute_difference_in_changes_between_members_as_percent_of_their_mean_size": 9.6}, "RPBE against HSE06": {"on_each_member's_sign": {"agree": 4, "disagree": 2}, "on_each_pair's_order": {"agree": 15, "disagree": 0}, "mean_difference": 0.393, "mean_absolute_difference_as_percent_of_the_mean_size": 65.6, "mean_absolute_difference_in_changes_between_members_as_percent_of_their_mean_size": 9.4}}}]}